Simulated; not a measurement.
{"formula": "CoNi4Rh2Ir", "space_group": "P2/m", "property": "Bader charges", "method": {"name": "r²SCAN, with Bader's analysis of the density", "program": "our DFT code", "known_error": "In our tests on over 100 crystals, our DFT code's and VASP's mean charges of an element differed by 0.01 e in the median, and by about 0.3 e at most, in perchlorates, where our DFT code's match a calculation with all the electrons."}, "notes": ["A Bader charge is not an oxidation state: in a salt it's usually smaller, and in an alloy it also counts how the atoms share the space.", "Our own script averages the atoms' charges, and gives any maximum of the density on a bond between two like atoms of a non-metal or metalloid to those atoms.", "Electrons between the atoms, as in an electride, count as an atom's unless the density has a maximum there.", "The values leave out spin–orbit coupling.", "The remaining notes are on the crystal's structure and ground state.", "r²SCAN puts the magnetic metals Cr, Fe and Co too low in energy beside many of their compounds, so one that has been made can seem unstable, most of all where that element is among its competing phases.", "r²SCAN can give a metal moments that are too large, or that the real one lacks, and can choose the wrong order."], "values": {"mean_charges_e": {"Co": 0.33, "Ni": 0.15, "Rh": -0.19, "Ir": -0.55}, "mean_basin_volumes_Å3": {"Co": 10.3, "Ni": 10.7, "Rh": 13.9, "Ir": 16.1}}, "structure": {"cell": {"a": 4.468, "b": 2.6, "c": 8.484, "beta": 100.56}, "sites": [["Co", "1a", 0, 0, 0], ["Ni", "2m", 0.2493, 0, 0.7523], ["Ni", "2n", 0.2417, 0.5, 0.2456], ["Rh", "1f", 0, 0.5, 0.5], ["Rh", "1g", 0.5, 0, 0.5], ["Ir", "1e", 0.5, 0.5, 0]], "relaxed_in": "r²SCAN", "starting_structure": "a calculated one from the Alexandria database"}, "ground_state": {"method": "r²SCAN", "program": "our DFT code", "energy_above_hull_meV_per_atom": 52, "magnetic_order": "ferromagnetic"}, "run_times": {"this_property": ["Our DFT code, r²SCAN single point with Bader charges (8 atoms, 880 k-points, spin-polarised): 58 s on 16 vCPUs (AMD EPYC)."]}}